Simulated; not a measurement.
{"material": "amorphous W₄₉Ni₃₀N₂₁", "nominal_atomic_percent": {"N": 21.0, "Ni": 30.0, "W": 49.0}, "how_its_cells_were_made": "The learned potential PET-MAD-S 1.6 cooled 6 melts of about 100 atoms (starting temperature 3300 to 4100 K) at 74 to 90 K/ps, with its pressure corrected to DFT's, to 45% of their starting temperature, and then to 300 K in a few ps. VASP, in r²SCAN at one k-point, without spin, then relaxed each glass's atoms and volume at 0 K. Springs keep nitrogen atoms from pairing while a cell is hot, so a real melt might lose that nitrogen as gas. So fast a quench leaves more disorder than a real glass has, and the composition may really crystallise or unmix.", "cell": "Number 5 of 6. One cell's values scatter about the glass's.", "atoms_in_the_cell": {"N": 20, "Ni": 29, "W": 47}, "structure": {"method": "A learned potential's quench, relaxed in r²SCAN by VASP.", "cubic_cell_side_angstrom": 10.727, "positions_angstrom": {"N": [[8.13, 2.21, 5.53], [3.99, 1.55, 9.77], [10.54, 0.28, 6.55], [8.25, 0.07, 8.89], [0.12, 4.19, 4.71], [8.44, 6.54, 0.78], [8.9, 6.96, 4.27], [5.19, 4.22, 3.29], [7.46, 9.91, 6.25], [9.33, 2.14, 8.37], [1.6, 2.31, 7.47], [5.8, 5.43, 10.53], [9.22, 8.24, 7.64], [1.21, 4.97, 7.71], [3.16, 5.62, 10.61], [7.64, 4.22, 2.39], [0.54, 1.29, 3.28], [10.58, 9.62, 9.75], [6.33, 8.94, 9.84], [10.09, 1.54, 0.97]], "Ni": [[3.7, 0.29, 8.17], [5.22, 1.47, 4.22], [5.97, 6.1, 4.79], [3.4, 10.29, 4.74], [9.97, 10.1, 4.97], [6.9, 0.75, 2.32], [5.88, 7.68, 2.83], [5.8, 0.11, 9.27], [7.74, 10.66, 0.29], [7.72, 9.23, 2.78], [6.34, 2.04, 6.45], [5.69, 7.36, 7.13], [5.55, 9.91, 3.62], [1.19, 10.1, 3.46], [9.37, 5.09, 9.51], [3.78, 6.14, 6.18], [8.84, 8.41, 0.86], [2.33, 1.52, 4.09], [3.99, 0.57, 2.4], [1.69, 1.38, 9.29], [0.59, 9.21, 6.81], [3.94, 1.64, 6.21], [1.57, 7.1, 2.47], [1.38, 3.02, 5.66], [8.14, 5.52, 5.35], [6.85, 4.51, 9.21], [2.98, 2.81, 0.07], [3.12, 9.07, 6.85], [9.49, 4.39, 2.02]], "W": [[1.89, 5.36, 4.55], [1.43, 1.05, 1.44], [10.38, 7.66, 9.2], [5.97, 4.77, 6.82], [8.33, 3.57, 7.12], [4.31, 3.76, 5.11], [8.73, 0.71, 6.97], [2.26, 4.91, 1.58], [0.2, 3.26, 8.47], [7.41, 9.03, 8.13], [6.92, 3.51, 4.34], [5.58, 9.45, 0.96], [9.92, 7.42, 5.93], [10.15, 8.23, 3.15], [7.5, 2.02, 9.42], [1.86, 7.99, 4.87], [5.05, 2.65, 8.46], [4.47, 8.54, 8.99], [4.35, 5.78, 8.94], [7.57, 0.47, 4.59], [1.72, 9.58, 8.93], [10.43, 4.99, 6.41], [7.9, 6.37, 2.74], [9.57, 0.13, 2.48], [5.87, 4.19, 1.37], [1.81, 0.54, 6.53], [4.01, 5.97, 3.28], [0.7, 3.3, 3.09], [10.0, 0.78, 9.86], [0.67, 9.23, 0.9], [5.42, 10.24, 6.44], [3.31, 8.85, 2.51], [7.34, 8.24, 5.09], [8.21, 2.44, 1.18], [0.33, 3.31, 0.39], [10.46, 6.38, 0.86], [7.07, 7.03, 10.21], [2.99, 3.94, 7.46], [4.6, 8.12, 4.95], [8.06, 6.44, 7.8], [1.77, 6.96, 7.51], [5.48, 1.8, 0.57], [2.39, 7.63, 10.58], [4.63, 6.81, 0.84], [1.41, 5.36, 9.66], [3.65, 3.01, 2.56], [3.38, 10.56, 10.71]]}}, "density": {"method": "The volume that VASP's r²SCAN gave after the learned potential's quench.", "known_error": "Against 31 measured amorphous metals it was 3% high on average, and its root-mean-square error in a change was 9%.", "g_per_cm3": 14.3}, "resistivity": {"method": "Calculated by the Kubo–Greenwood formula, in r²SCAN without spin, by our plane-wave PAW DFT code, at 500 eV on a shifted 3×3×3 mesh. The formula's delta function is broadened to a half-width of 0.1 eV at 1/e of its height. The conductivity is averaged over the axes. The structure is VASP's relaxed one, with no thermal motion, so the temperature enters only by the Fermi function. Spin–orbit coupling, localisation beyond the cell, and a real sample's impurities, voids and surfaces are left out.", "known_error": "It narrowly missed our bar on 93 measured amorphous metals with under 40% of Mn, Fe and Co. It was about 10% low on average, and the root-mean-square error of the logarithm was 26% (32% among films), against 53% for one constant. By a split made afterwards, the 71 that are based on transition metals give 21% against 28%, with 83% of clearly different pairs in the right order, where our bar is 85%. All ten that measure over 300 µΩ cm came out at 0.4 to 0.7 of that. Only one of the 93 held nitrogen, and none was a boride or phosphide of an early transition metal.", "at_300_k_microohm_cm": 186.0, "at_other_broadenings_microohm_cm": {"0.05 eV": 208.0, "0.2 eV": 183.0, "0.4 eV": 175.0}, "notes_on_the_results": {"cautions": ["Among the checked alloys that were calculated at 100 to 200 µΩ cm, one constant did as well as this method (22%), so a small difference from another such alloy may not be real."]}}, "density_of_states": {"method": "Our sums over the same levels, in r²SCAN without spin, by our plane-wave PAW DFT code, each broadened by exp(−x²/s²) with s = 0.15 eV, and counting both spins.", "known_error": "It wasn't checked against measurements. A measured Sommerfeld coefficient is larger than the bare one, by the electrons' coupling to vibrations and spins.", "at_the_fermi_level_per_ev_and_atom": 0.58}, "run_times": ["r²SCAN ground state and Kubo–Greenwood sums in our DFT code (96 atoms): 195 s on 16 vCPUs (AMD EPYC)."]}